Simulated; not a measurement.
{"formula": "K2FeP2O7", "space_group": "P-42_1m", "property": "vacancy", "of": {"defect": "O vacancy", "site": ["O", "4e", 0.3643, 0.8643, 0.7675], "charge": 0}, "method": {"name": "r²SCAN+U (U = 2.5 eV on Fe) supercell, relaxed in a fixed cell", "program": "dft", "known_error": ""}, "notes": ["It is in an antiferromagnetic supercell of 96 atoms that repeats every 11.5 Å.", "With a U, the energy of elemental O has a shift that is fitted to measured formation enthalpies.", "In the compound the chemical potential of O is at most its element's, and wherever it is lower, the vacancy costs less by as much.", "Only the neutral defect was calculated, though in a crystal with a gap a charged one may cost less.", "An element's sites are numbered in the order in which the structure lists them.", "The remaining notes are on the crystal's structure and ground state.", "In our tests on oxides, the gap in r²SCAN with a U missed measured ones by 0.5 eV on average, and was about as often too wide as too narrow.", "r²SCAN+U can choose the wrong magnetic order, or give one to a crystal that really has none."], "caution": "Some of these results are doubtful; see the notes after them.", "values": {"formation_energy_with_its_atom_put_in_its_element_eV": 4.61, "element_as": "O₂'s fitted energy", "change_of_net_moment_muB": 0.0}, "structure": {"cell": {"a": 8.118, "c": 5.511}, "sites": [["K", "4e", 0.1656, 0.6656, 0.4897], ["Fe", "2a", 0, 0, 0], ["P", "4e", 0.3665, 0.8665, 0.0389], ["O", "2c", 0, 0.5, 0.863], ["O", "4e", 0.3643, 0.8643, 0.7675], ["O", "8f", 0.0763, 0.2068, 0.8385]], "relaxed_in": "r²SCAN+U (U = 2.5 eV on Fe)", "starting_structure": "a measured one from the Crystallography Open Database"}, "ground_state": {"method": "r²SCAN+U", "program": "dft", "energy_above_hull_meV_per_atom": 0, "magnetic_order": "antiferromagnetic"}, "notes_on_the_results": {"notes": ["Of the sites that DFT relaxed, the cheapest is O2.", "Relaxing moves the nearest atom, P, by 0.12 Å inwards.", "The crystal's gap in r²SCAN+U is 3.40 eV, and the vacancy leaves no level deep in it, and no free electrons or holes. Its filled levels lie up to about 0.2 eV above the valence band, so any electrons that it frees lie there or lower.", "Taken as a simple anion's, the vacancy frees two electrons. A U can hold them on single atoms, so relaxations were started with them on chosen atoms, and with none chosen. In the lowest, no single atom with a U takes up much of them. Every start ended in that state. Other placements may be lower.", "A learned potential (PET-OMat) gave DFT its first guesses, and found no other low minimum by pushing the atoms around this vacancy. Also relaxed: O1, 0.03 eV higher (its largest move is O's 0.40 Å and its shortest new contact is P–P at 2.36 Å); O3, 0.27 eV higher (its largest move is P's 0.33 Å and its shortest new contact is Fe–P at 2.65 Å).", "The remaining notes are on the crystal's structure and ground state.", "Learned potentials relaxed some other structures of this formula and put them higher, and DFT didn't calculate them, so one may still be lower."]}, "run_times": {"this_property": ["The learned potential PET-OMat, relaxations of a supercell with a vacancy (95 atoms, 3 defect positions): 4.4 min on 16 vCPUs (AMD EPYC).", "r²SCAN+U relaxation in a fixed cell, 8 runs (9 k-points, spin-polarised): from 96 s (96 atoms, 6 steps) to 2.9 min (95 atoms, 7 steps) on 16 vCPUs, summing to 19 min.", "r²SCAN+U single point (24 atoms, 36 k-points, spin-polarised): 28 s on 4 vCPUs (Intel Xeon).", "r²SCAN+U single point, 2 runs (95 atoms, 16 k-points, spin-polarised): 95 s to 1.8 min each on 16 vCPUs (AMD EPYC).", "r²SCAN+U single point (24 atoms, 64 k-points, spin-polarised): 17 s on 16 vCPUs (AMD EPYC).", "Together these used 7.2 vCPU-hours.", "Its runs, timed or not, include those on the perfect crystal, but not any shared ones behind its element's energy."]}}